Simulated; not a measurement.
{"formula": "Tl2SbCl5", "space_group": "C2", "property": "effective masses", "method": {"name": "r²SCAN+rVV10 without spin–orbit coupling or phonons, as the bare bands' conductivity masses, averaged over each edge's carriers at 300 K", "program": "The DFT code and BoltzTraP2 26.3.1", "known_error": "In our tests against HSE06 with spin–orbit coupling, r²SCAN's mean masses were 8% off for the electrons of 12 semiconductors and 13% off for the holes of nine, which were mostly too light."}, "notes": ["A carrier's mass is the harmonic mean over directions.", "The distance to the next band is the least at one k-point, among the states within 0.1 eV of the edge.", "Spin–orbit coupling on its heavy atoms can change the masses markedly.", "Values are capped at 50 mₑ. A heavier mass is only rough, and the interpolation's noise can make it far too light.", "Coordinates of k are in the reciprocal axes of the conventional cell.", "The remaining notes are on the crystal's structure and ground state.", "Without spin–orbit coupling, the gap in r²SCAN+rVV10 of a halide of Tl or Pb is typically about 10% too narrow."], "values": {"electron_mass_mₑ": 0.55, "electron_masses_by_direction_mₑ": {"along b": 0.19, "along c": 9.7, "normal to the bc plane": "over 50"}, "electron_density_of_states_mass_mₑ": 3.8, "effective_density_of_conduction_states_at_300_K_per_cm3": 1.9e+20, "conduction_bottom_at": "near k = (0, 0.5, 0)", "distance_to_the_next_conduction_band_eV": 1.06, "hole_mass_mₑ": 1.4, "hole_masses_by_direction_mₑ": {"along b": 0.8, "along c": 1.3, "normal to the bc plane": 27}, "hole_density_of_states_mass_mₑ": 3.3, "effective_density_of_valence_states_at_300_K_per_cm3": 1.5e+20, "valence_top_at": "near k = (0.05, 0.47, −0.5)", "distance_to_the_next_valence_band_eV": 0.52}, "structure": {"cell": {"a": 12.247, "b": 5.737, "c": 8.77, "beta": 116.36}, "sites": [["Tl", "4c", 0.2189, 0, 0.7205], ["Sb", "2a", 0, 0.9749, 0], ["Cl", "2a", 0, 0.3981, 0], ["Cl", "4c", 0.0411, -0.0061, 0.319], ["Cl", "4c", 0.2377, 0.0023, 0.1094]], "relaxed_in": "r²SCAN+rVV10", "starting_structure": "a calculated one from the Alexandria database"}, "ground_state": {"method": "r²SCAN+rVV10", "program": "dft", "energy_above_hull_meV_per_atom": 73, "magnetic_order": "none"}, "notes_on_the_results": {"notes": ["Electrons, whose edge lies at a point near k = (0, 0.5, 0): 0.19 mₑ along b, 9.67 along c and 160 normal to the bc plane, with a harmonic mean of 0.55. Their density-of-states mass, with all bands and valleys, is 3.79 mₑ. At the edge's own wavevector, the next band lies 1.37 eV higher. Among the states within 0.1 eV of the edge, that vertical distance falls to about 1.06 eV.", "The remaining notes are on the crystal's structure and ground state.", "The crystal lies 73 meV per atom above another structure of this formula, one built by analogy with a form of K₂SbCl₅, in space group P2_1/c."]}, "run_times": {"this_property": ["r²SCAN+rVV10 single point with band energies, 2 runs (8 atoms, 36 k-points): 7 s (bands at 2 k-points) and 27 s (bands at 57 k-points) on 4 vCPUs (Intel Xeon).", "r²SCAN+rVV10 single point with band energies, 5 runs (8 atoms, 36 k-points): from 7 s (bands at 259 k-points) to 25 s (bands at 320 k-points) on 16 vCPUs, summing to 64 s.", "BoltzTraP2, band interpolation and Boltzmann transport (8 atoms, 2 bands, 716 irreducible k-points): 24 s on 4 vCPUs (AMD EPYC).", "Together these used 21 vCPU-minutes."]}}